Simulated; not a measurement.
{"formula": "BaVN3", "space_group": "P2_1/m", "property": "orbital make-up of the electronic states", "method": {"name": "r²SCAN, with Löwdin's projections of the states", "program": "our DFT code", "known_error": "In our tests on 61 crystals, our DFT code and VASP agreed within 0.05 eV on a centre and 1 point on a share nine times in ten, but another choice of orbitals often changes a share by 10 to 60% of itself, and typically moves a centre by 0.1 eV, or by 0.3 for an early metal's d and 0.7 for a metal's p."}, "notes": ["Our DFT code projects the states on free atoms' orbitals, made orthogonal by Löwdin's method, and our own script averages over energy, so counts and shares are approximate.", "A shell's centre is the mean energy of the middle 80% of its filled states, over all its element's atoms, and its marks are the means around their 10% and 90% points. Its count includes its share of the bonds, so a formally empty shell has one too.", "What a shell has below the lowest energy that is counted, as in the 2s bands of N, O and F, is left out, so its count can be short.", "Energies are from the Fermi level, and states are counted down to −12 eV, or −17 for Ba 5p. A shell may have gaps between its marks, so its centre is a mean and needn't be a level. Weight in a distant band can pull a mark far out, and the centre too.", "Densities of states are of both spins, and are converged to about 5%, except beside narrow peaks and in dips. Those at the Fermi level are averaged over about 0.1 eV, so beside a steep edge they take in its tail.", "The rest of the states lies in shells that aren't named, such as most elements' outer s, or in no orbital, as between the atoms. Most metals' empty p shells aren't projected on, so their neighbours' counts and shares take in part of that weight.", "The empty d shell of Ba is projected on for the shares, and not for the counts.", "The d shell of Ba is wide enough to take in part of the neighbours' states, so its weight at the Fermi level can be too high.", "These states are calculated without spin–orbit coupling, which would split Ba 5p."], "caution": "The crystal's structure or ground state is in some doubt; see the notes after the results.", "structure": {"cell": {"a": 4.131, "b": 5.817, "c": 6.45, "beta": 101.64}, "sites": [["Ba", "2e", 0.3925, 0.25, 0.7208], ["V", "2e", 0.08, 0.25, 0.1726], ["N", "2a", 0, 0, 0], ["N", "2e", 0.4914, 0.25, 0.3094], ["N", "2e", 0.8155, 0.25, 0.3792]], "relaxed_in": "r²SCAN", "starting_structure": "a calculated one from the Alexandria database"}, "values": {"filled_shells": {"Ba 5p": {"electrons_per_atom": 5.9, "centre_eV": -13.46, "lower_mark_eV": -14.0, "upper_mark_eV": -12.1}, "V 3d": {"electrons_per_atom": 3.4, "centre_eV": -3.9, "lower_mark_eV": -7.4, "upper_mark_eV": -1.3}, "N 2p": {"electrons_per_atom": 3.9, "centre_eV": -4.77, "lower_mark_eV": -7.4, "upper_mark_eV": -1.4}}, "states_at_the_fermi_level_per_eV_per_atom": 0.044, "mean_states_per_eV_per_atom_in_ranges_from_the_fermi_level": {"−1.5 to 0 eV": 0.27, "−0.3 to 0 eV": 0.031, "0 to 0.3 eV": 0.12, "0 to 1.5 eV": 0.33}, "shares_at_the_fermi_level_percent": {"V 3d": 72, "N 2p": 19, "Ba 5d": 4, "the rest": 4}, "states_at_the_fermi_level_per_eV_per_atom_of_its_element": {"Ba 5d": 0.01, "V 3d": 0.16, "N 2p": 0.014}}, "ground_state": {"method": "r²SCAN", "program": "our DFT code", "energy_above_hull_meV_per_atom": 28, "magnetic_order": "none"}, "notes_on_the_results": {"notes": ["Within 1.5 eV of the Fermi level the density of states, per eV and atom and averaged over about 0.1 eV, is highest (0.61) at +0.80 eV. It stays above half of that from +0.53 to +1.28 eV. Within 1.5 eV of the Fermi level it is lowest (0.027) at −0.10 eV.", "The remaining notes are on the crystal's structure and ground state.", "The ground state's bands, in r²SCAN, touch or overlap only slightly, and that functional can close a real gap."]}, "run_times": {"this_property": ["Our DFT code, r²SCAN single point with density of states, 2 runs (10 atoms, 324 k-points, 2,112-point k-mesh for the density of states): 22 to 29 s each on 16 vCPUs (AMD EPYC).", "Of these, the runs added for the analysis of the shells (methods run: r²SCAN) used 5.9 vCPU-minutes.", "Of these, the runs added for the analysis of the Fermi level (methods run: r²SCAN) used 7.7 vCPU-minutes.", "A calculation may also rest on runs that weren't added for it."]}}